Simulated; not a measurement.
{"formula": "La2FeIr3P4", "space_group": "P-4m2", "property": "magnetic ground state among collinear orders", "method": {"name": "r²SCAN", "program": "dft", "known_error": "On metals of V to Ni other than oxides and halides in our tests, it told rightly whether a magnet has a net moment or is an antiferromagnet in 82 of 96, made strong magnets' net moments 14% too large on average, and gave moments to 13 of 22 that have no magnetic order. Its competing phases and elements may have used any of our builds. Put on one zero, their energies agreed within 0.13 meV per atom in nine of ten, but about one magnetic run in fifty ended in another state."}, "notes": ["The moments are spins alone, and a site's is that within a sphere whose radius is about 0.4 of its atom's shortest bond.", "The values with spin–orbit coupling rest on a further run, with no atom moved and the spins started along c. All the others leave it out.", "r²SCAN puts the magnetic metals Cr, Fe and Co too low in energy beside many of their compounds, so one that has been made can seem unstable, most of all where that element is among its competing phases.", "Plain r²SCAN's moments in the antiferromagnetic metals that we tested were about right where the measured ones are large, but 1 to 2 μB too high where those are about 2 μB or less. Plain r²SCAN also gives moments, small or large, to many metals that have no magnetic order."], "caution": "Some of these results are doubtful; see the notes after them.", "structure": {"cell": {"a": 4.235, "c": 9.499}, "sites": [["La", "2g", 0, 0.5, 0.2582], ["Fe", "1a", 0, 0, 0], ["Ir", "1b", 0.5, 0.5, 0], ["Ir", "2g", 0, 0.5, 0.6103], ["P", "1c", 0.5, 0.5, 0.5], ["P", "1d", 0, 0, 0.5], ["P", "2g", 0, 0.5, 0.8715]], "relaxed_in": "r²SCAN", "starting_structure": "a calculated one from the Alexandria database"}, "values": {"magnetic_order": "antiferromagnetic", "kind_of_order_is_decided_in_this_method": true, "net_moment_μB_per_formula_unit": 0.0, "site_moments_μB": {"Fe": [2.68, -2.68]}, "with_spin_orbit": {"sizes_of_spin_moments_μB": {"Fe": 2.68}}, "without_it_on_the_same_k_points": {"sizes_of_spin_moments_μB": {"Fe": 2.7}}, "list_of_orders": [{"order": "the ground state's order (spins opposed in all of the Fe–Fe pairs at 4.23 Å and all at 9.53 Å)", "energy_meV_per_magnetic_atom": -88}, {"order": "spins opposed in all of the Fe–Fe pairs at 4.23 Å and none at 9.53 Å", "energy_meV_per_magnetic_atom": -86}, {"order": "spins opposed in half of the Fe–Fe pairs at 4.23 Å and all at 9.53 Å", "energy_meV_per_magnetic_atom": -65}, {"order": "spins opposed in half of the Fe–Fe pairs at 4.23 Å and none at 9.53 Å", "energy_meV_per_magnetic_atom": -59}, {"order": "parallel spins", "energy_meV_per_magnetic_atom": 0}]}, "ground_state": {"method": "r²SCAN", "program": "dft", "energy_above_hull_meV_per_atom": 31}, "notes_on_the_results": {"notes": ["By their coarse meshes of k-points, the list's energies can be several meV off.", "Spins are opposed in all of the Fe–Fe pairs at 4.24 Å and in none at 5.99 Å. The spins form alternating (111) layers, 2.9 Å apart.", "This is the lowest state found from seven collinear starts. The list's distances and energies, per Fe, are from rougher runs with fewer k-points, on the structure relaxed from parallel spins. With the two compared states relaxed and with the full k-points, this state lies 87 meV per Fe below parallel spins. The list leaves out further states, from +16.8 up."]}}